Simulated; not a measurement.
{"property": "core-level binding energies and their shifts (XPS)", "surface": "bare amorphous HfO₂", "species": "MeOH (methanol), adsorbed whole. Its O is bonded to 1 Hf of the surface. It donates 1 hydrogen bond.", "structure_from": "r²SCAN+rVV10 in our DFT code relaxed it, after a search with a learned potential. It's the lowest structure found in which the adsorbate stays whole, but the search also met a lower product of a reaction. In that functional it lies at -1.83 eV from the clean slab and the free adsorbate.", "series": ["Core levels after adsorption of water and the alcohols, ROH, on bare amorphous HfO₂, changing the group R", "Core levels after adsorption of MeOH on bare HfO₂, changing its form and face", "Core levels after adsorption of MeOH on amorphous HfO₂, changing how the surface is ended"], "slab": "The slab was cut from a glass that the learned potential PET-MAD-S 1.6 quenched from the melt, and that r²SCAN+rVV10 relaxed to zero stress. Its lower part is held, and carries three split water molecules. That potential placed the water, and annealed the slab, and r²SCAN+rVV10 then chose among several forms. Here its cell has 60 O, 28 Hf, 10 H and C in all, on 1.19 nm², which makes 0.84 of the added species per nm². This is one patch of 1.2 nm² of one glass, whose sites differ from each other and from other patches'.", "definition": "A binding energy is the energy that takes one electron out of that atom's core shell, with the other electrons relaxed and the nuclei held, as in the main line of an X-ray photoelectron spectrum (XPS). It counts from the clean face's vacuum level, with the substrate's own lines held where they are on the clean face, as spectra are aligned in practice. A measured spectrum counts from the sample's Fermi level, and so lies several eV lower, so it's the distances between the lines here, the substrate's included, that compare with one. A shift is this line less the other, so that a positive one is a higher binding energy. Its initial-state part is the change in the depth of the shell's Kohn–Sham level without a hole, and its final-state part is the rest, which is negative where the hole is better screened. Satellites, multiplets and vibrations are left out.", "method": "Plane-wave PAW DFT in VASP 6.6.1, in r²SCAN, HSE06 and PBEsol, all on that one structure, with a cutoff of 450 eV, real-space projectors, Gaussian smearing of 0.05 eV, the Γ point, and the Coulomb kernel cut off across the vacuum. The PAW files are O, Hf_sv_GW, H and C. Each energy is the difference of two self-consistent total energies, with and without the hole (ΔSCF). The hole is spherical and has no spin, and the rest of the core is frozen. The runs have no spin. The electron leaves the slab. Our own classical correction turns the thin slab, with a hole in every cell, into a thick solid with one hole. It treats the hole as a charge in a layered dielectric (after Komsa and Pasquarello, Phys. Rev. Lett. 110, 095505, 2013), whose permittivity is the slab's own answer to a field in r²SCAN. With a hole the bands' fillings are held, with few or no empty bands, so VASP's warnings of too few bands and of their order are expected. The energy is minimised until a step gains under 3 meV, or for at most 16 steps (twice, if those still gain over 30), in PBEsol from the ground state's orbitals, and then in each other functional from the last one's. That aims at the state which grows out of the ground state, though where the hole pulls an empty level down, electrons can drift into it. Charges are Bader's, from critic2, and count the hole's own. They're only a rough guide to a shift, since a hole makes its atom's basin swell, and the border between two atoms of one element moves easily. So a species' gain of Bader electrons overstates what the hole draws from the slab, most of all where its atom is bonded to the surface. A bond here is a distance within about 0.4 Å of the sum of two covalent radii.", "scale": "The calculation gives only differences, so each functional is made to match one measured line of each element, which no shift depends on: O 1s at 539.9 eV in H2O gas (as given by Ozaki et al., 2016); C 1s at 290.84 eV in CH4 gas (as given by Wang and Chong, 2025); Hf 4f7/2 at 14.2 eV from the Fermi level in hafnium (as given by the X-Ray Data Booklet), with HSE06 made to match r²SCAN on HfCl4 gas instead. ", "known_errors": "Our lab check was on OH, water and small molecules on oxides, half of them on TiO₂. r²SCAN missed 14 measured shifts between two lines of one element in one sample by 0.30 eV on average, or 11% of their mean size (HSE06 by 0.31 eV and PBEsol by 0.29 eV), and by 1.1 at most, and had the right sign in 14 of the 14 of 0.2 eV or more. It missed 4 distances between lines of unlike elements by 0.34 eV on average, or 0.16% (HSE06 by 0.26 eV and PBEsol by 0.53 eV), and by 0.5 at most. That met our own marks. It had no case like this one, with such a species on this sort of substrate, so these values' errors may be larger. A transition metal's own line in a compound is less sure: r²SCAN missed 6 measured shifts of Ti, Cr, Fe and Co between gases by 0.45 eV on average, or 18% (HSE06 by 0.30 eV). The scale of Hf is set in a metallic crystal, and carries over to other materials less well. On such scales r²SCAN's binding energies of gases were off from measurements by -0.1 to +0.1 eV for Sn, -1.2 to -0.3 eV for Ti, -1.1 to -0.3 eV for Cr, +0.3 to +0.4 eV for Fe and +0.2 to +0.9 eV for Co (at most 0.3%), and no other element was tested. A distance between such a line and another element's has that error too, and shifts between like compounds should be surer. On the molecules by which we chose the PAW files, r²SCAN's shifts differed on average from those of all-electron PySCF, whose whole core relaxes, by 0.03 eV for O (2%; 8 molecules; 0.05 eV in the final-state part alone), 0.05 eV for C (1%; 10 molecules; 0.03 eV in the final-state part alone) and 0.04 eV for Hf (2%; 3 molecules; 0.25 eV in the final-state part alone). In tests on a few insulators and semiconductors, a line moved by 0.03 eV on average and 0.16 at most with the holes twice as far apart, at the same coverage (21 holes, in PBEsol); by 0.03 eV on average and 0.10 at most with a thicker slab (9 holes, in PBEsol); by 0.01 eV on average and 0.08 at most with a finer k-mesh (15 holes, in PBEsol); by 0.03 eV on average and 0.13 at most with a cutoff of 600 eV and exact projectors (9 holes, in r²SCAN). Between our thin slabs of one compound, the distance of the substrate's own lines from each other varies by up to about 0.4 eV (0.7 in SrTiO₃). No shift of a surface species from a free molecule was checked against measurements, and such a one also has the error of the face's vacuum level. The lines are for this coverage, and include the field of the species in the other cells. In three PBEsol tests outside metals, a quarter of the coverage moved a line by 0.14 to 0.37 eV, or 14 to 27% of the species' change to the vacuum level. A line also depends on its structure: bonds 0.02 Å shorter moved one molecule's Hf 4f by 0.22 eV.", "substrate": {"about": "Its own lines are of a hole on one atom near the clean slab's middle, which is only 5 Å under its outermost atoms, moved by their initial-state shifts to the mean of that element's atoms there.", "binding_energy_eV": {"Hf 4f7/2": {"r²SCAN": 21.77, "HSE06": 21.77, "PBEsol": 21.44}, "O 1s": {"r²SCAN": 535.61, "HSE06": 535.62, "PBEsol": 535.77}}, "standard_deviation_of_those_atoms'_levels_in_r²SCAN_eV": {"Hf": 0.26, "O": 0.36}, "electronic_permittivity_in_the_slab's_middle_in_r²SCAN": 4.4, "change_of_the_vacuum_level_from_the_clean_face's_in_r²SCAN_eV": -0.51}, "lines": [{"line": "O 1s", "atom": "O1", "which_is": "O in MeOH, bonded to H and C, and to Hf of the surface", "atoms_like_it_with_itself": 1, "bond_lengths_ang": {"H": [1.01], "C": [1.44], "surface Hf": [2.2]}, "hydrogen_bonds": ["donated to O, 1.71 Å from the H"], "height_over_the_clean_face's_outermost_heavy_atom_ang": 0.1, "binding_energy_eV": {"r²SCAN": 538.88, "HSE06": 538.9, "PBEsol": 538.9}, "shifts": [{"from": "the substrate's own line", "eV": {"r²SCAN": 3.27, "HSE06": 3.28, "PBEsol": 3.13}, "initial-state_part_in_r²SCAN_eV": 1.91, "final-state_part_in_r²SCAN_eV": 1.36}, {"from": "free MeOH's O bonded to H and C", "eV": {"r²SCAN": -0.22, "HSE06": -0.2, "PBEsol": -0.28}, "initial-state_part_in_r²SCAN_eV": 1.99, "final-state_part_in_r²SCAN_eV": -2.21}], "in_r²SCAN": {"bader_charge_without_and_with_the_hole_e": [-1.28, -0.79], "species'_gain_of_bader_electrons_with_the_hole": 0.22, "correction_for_the_hole's_images_already_included_eV": 2.61}}, {"line": "C 1s", "atom": "C2", "which_is": "C in MeOH, bonded to 3 H and O", "atoms_like_it_with_itself": 1, "bond_lengths_ang": {"H": [1.09, 1.09, 1.09], "O": [1.44]}, "height_over_the_clean_face's_outermost_heavy_atom_ang": 0.9, "binding_energy_eV": {"r²SCAN": 292.16, "HSE06": 292.22, "PBEsol": 292.05}, "shifts": [{"from": "free MeOH's C bonded to 3 H and O", "eV": {"r²SCAN": -0.35, "HSE06": -0.31, "PBEsol": -0.43}, "initial-state_part_in_r²SCAN_eV": 1.13, "final-state_part_in_r²SCAN_eV": -1.48}], "in_r²SCAN": {"bader_charge_without_and_with_the_hole_e": [0.41, -0.6], "species'_gain_of_bader_electrons_with_the_hole": 0.15, "correction_for_the_hole's_images_already_included_eV": 2.76}}, {"line": "Hf 4f7/2", "atom": "Hf3", "which_is": "surface Hf bonded to 5 O, and to O of the species", "atoms_like_it_with_itself": 1, "bond_lengths_ang": {"O": [2.01, 2.07, 2.09, 2.16, 2.22], "species O": [2.2]}, "height_over_the_clean_face's_outermost_heavy_atom_ang": -1.7, "binding_energy_eV": {"r²SCAN": 22.32, "HSE06": 22.35, "PBEsol": 21.95}, "shifts": [{"from": "the substrate's own line", "eV": {"r²SCAN": 0.54, "HSE06": 0.58, "PBEsol": 0.51}, "initial-state_part_in_r²SCAN_eV": 0.46, "final-state_part_in_r²SCAN_eV": 0.08}], "in_r²SCAN": {"bader_charge_without_and_with_the_hole_e": [2.65, 2.77], "correction_for_the_hole's_images_already_included_eV": 2.34}}], "agreement_of_the_functionals": {"shifts_whose_sign_they_agree_on": 4, "shifts_whose_sign_they_disagree_on": 0, "their_mean_span": "0.11 eV, or 10% of the shifts' mean size"}, "clean_face's_top_atoms'_binding_energies_in_r²SCAN_eV": ["O bonded to 3 Hf, 2.7 Å deep: 535.61", "Hf bonded to 5 O, 0.8 Å deep: 21.31", "Hf bonded to 5 O, 1.9 Å deep: 21.94", "O bonded to 2 Hf, 0.5 Å deep: 534.55", "O bonded to 2 Hf, 0.4 Å deep: 535.39", "Hf bonded to 6 O, 1.3 Å deep: 21.36", "Hf bonded to 6 O, 2.1 Å deep: 22.14", "Hf bonded to 7 O, 2.2 Å deep: 22.02", "O bonded to 4 Hf, 2.2 Å deep: 536.06"], "structure": {"about": "In Å, with z along the outward normal. The atoms with lines are numbered, and the rest of the species and the slab's nearest atoms follow.", "cell_ang": [[11.045, 0.0, 0.0], [-0.301, 10.819, 0.0], [0.0, 0.0, 24.0]], "atoms": ["O1 0.00 0.00 0.00", "C2 1.14 -0.36 0.80", "Hf3 -0.94 -0.91 -1.77", "H 0.99 0.03 1.81", "H 1.20 -1.44 0.82", "H 2.05 0.05 0.36", "H -0.04 1.01 -0.06", "O 0.19 2.63 -0.55", "O 0.06 0.37 -2.96", "O 0.40 -2.49 -1.66", "O -2.03 0.82 -1.35", "O -2.49 -0.91 -3.27", "O -2.09 -2.76 -1.35", "O 3.27 -2.10 -0.86", "Hf -0.68 2.40 -2.39", "Hf 2.08 -3.65 -1.43", "Hf -3.66 -2.60 -2.62", "Hf -3.79 0.81 -2.42", "O 3.36 3.15 -0.50", "O -0.97 -3.57 -4.03", "Hf -1.07 -4.41 -2.16", "Hf 1.63 4.04 -0.87", "O -4.49 -0.97 -1.57"]}, "run_times": ["the ground state of a slab in VASP, in PBEsol and then r²SCAN and then HSE06, with its answer to a field (99 atoms): 1,898 s on 16 vCPUs (AMD EPYC).", "a core hole of a slab in VASP, in PBEsol and then r²SCAN and then HSE06, 3 runs (99 atoms): 1,242 to 1,393 s each on 16 vCPUs (AMD EPYC)."]}